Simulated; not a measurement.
{"formula": "C10H13Br2N", "space_group": "Fdd2", "property": "refractive index and optical absorption", "method": {"name": "r²SCAN+rVV10 by independent particles, moved to HSE06's gap, without excitons, local fields, phonons or spin–orbit coupling", "program": "dft", "known_error": "In our tests on three crystals of molecules or rare-gas atoms the refractive index was 6 to 9% too high, partly because their relaxed cells are denser than the measured ones."}, "notes": ["Local fields, which are strong in a molecule or a molecular ion, would lower the index most along its bonds, and can halve the birefringence.", "The onsets rest on HSE06's gap, which is too narrow in such crystals, and leave out excitons, which lower a real edge and so take back much of that error, or reverse it. In our two tests, that gap lay 0.3 and 0.4 eV above the measured edge of absorption.", "Coordinates of k are in the reciprocal axes of the conventional cell.", "The remaining notes are on the crystal's structure and ground state.", "In a crystal of molecules, the gap in r²SCAN+rVV10 was typically 35 to 45% narrower than by G₀W₀ in our tests."], "structure": {"cell": {"a": 13.238, "b": 13.664, "c": 11.957}, "sites": [["C", "8a", 0, 0, 0], ["C", "8a", 0, 0, 0.2368], ["C", "16b", 0.0708, 0.0544, 0.0595], ["C", "16b", 0.0725, 0.0536, 0.1756], ["C", "16b", 0.0721, 0.2357, 0.6664], ["C", "16b", 0.0813, 0.0447, 0.4151], ["H", "8a", 0, 0, 0.9095], ["H", "16b", 0.0155, 0.2688, 0.7204], ["H", "16b", 0.0406, 0.2228, 0.5836], ["H", "16b", 0.0552, 0.0552, 0.5006], ["H", "16b", 0.0994, 0.1177, 0.3826], ["H", "16b", 0.1263, 0.0982, 0.0152], ["H", "16b", 0.13, 0.0959, 0.218], ["N", "8a", 0, 0, 0.3521], ["Br", "16b", 0.0959, 0.1037, 0.7278]], "relaxed_in": "r²SCAN+rVV10", "starting_structure": "a measured one from the Crystallography Open Database"}, "values": {"refractive_index_at_long_wavelengths": 1.75, "electronic_permittivity": 3.07, "refractive_index_at_589_nm": 1.79, "refractive_index_at_589_nm_by_polarisation": {"along a": 1.72, "along b": 1.77, "along c": 1.88}, "birefringence_at_long_wavelengths": 0.141, "birefringence_at_589_nm": 0.167, "abbe_number": 25, "onset_of_direct_absorption_at_1_per_μm_eV": 4.13, "onset_above_band_gap_eV": 0.03, "onset_of_direct_absorption_at_10_per_μm_eV": 4.27, "direct_absorption_at_589_nm_per_μm": 0, "efficiency_of_an_ideal_solar_cell_0.5_μm_thick_by_direct_absorption_percent": 0.0}, "ground_state": {"method": "r²SCAN+rVV10", "program": "dft", "energy_above_hull_meV_per_atom": 186, "magnetic_order": "none"}, "notes_on_the_results": {"notes": ["Every transition is moved up by 0.81 eV, which makes the least direct gap 4.12 eV, as in HSE06. That is also its band gap, to within 0.02 eV.", "The transition across r²SCAN+rVV10's least direct gap, at a point near k = (0, 0.15, 0), is weak: its Kane energy 2|p|²/m is 0.21 eV, as a mean over polarisations (0.00 along a, 0.16 along b and 0.47 along c). The first transition at that point whose mean Kane energy is 1 eV or more lies 1.24 eV higher.", "Some polarisation reaches 1 per μm at 4.12 eV, and at 4.23 eV all of them do, a spread of 0.11 eV. By axis, it is first reached at 4.23 eV along a, 4.13 eV along b and 4.12 eV along c.", "Up to 11 eV, the mean ε₂, smoothed by 0.1 eV, has 5 peaks, of which the lowest in energy and the most prominent are 1.4 at 4.4 eV, 2.9 at 5.1 eV, 2.6 at 6.0 eV and 3.4 at 9.0 eV.", "The remaining notes are on the crystal's structure and ground state.", "Its volume ends 7% smaller than in the measured structure from which it began. The calculation leaves out thermal and zero-point expansion."]}, "run_times": {"this_property": ["HSE06 single point with band energies (52 atoms, 16 k-points, bands at 4 k-points): 49 s on 16 vCPUs (AMD EPYC).", "r²SCAN+rVV10 single point with independent-particle optics (52 atoms, 32 k-points, 201 bands, k·p interpolation between the k-points): 30 s on 16 vCPUs (AMD EPYC).", "r²SCAN+rVV10 single point with independent-particle optics (52 atoms, 32 k-points, 1 k-point for the optics, 74 empty bands): 25 s on 16 vCPUs (AMD EPYC).", "Together these used 28 vCPU-minutes."]}}